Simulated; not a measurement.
{"formula": "Ti3GeO8", "space_group": "C222", "property": "refractive index and optical absorption", "method": {"name": "r²SCAN by independent particles, moved to HSE06's gap, without excitons, local fields, phonons or spin–orbit coupling", "program": "dft", "known_error": "In our tests on 54 crystals with direct gaps over 1.2 eV, it missed the refractive index measured below the gap by 3% on average, while Abbe numbers were about a quarter too high, and absorption near the edge was often only half the measured."}, "notes": ["The onsets share the error of HSE06's gap. In our tests on 25 oxides of early transition metals to which it gave 2 to 4 eV, HSE06 missed the measured gap, mostly an edge of absorption, by 0.4 eV on average, and was usually too wide.", "The remaining notes are on the crystal's structure and ground state.", "The gap in r²SCAN is typically 20 to 30% too narrow, by our tests."], "structure": {"cell": {"a": 5.296, "b": 9.565, "c": 5.296}, "sites": [["Ti", "2a", 0, 0, 0], ["Ti", "4k", 0.25, 0.25, 0.7498], ["Ge", "2c", 0.5, 0, 0.5], ["O", "4g", 0, 0.2047, 0], ["O", "4h", 0, 0.301, 0.5], ["O", "8l", 0.2472, 0.4593, 0.7455]], "relaxed_in": "r²SCAN", "starting_structure": "a calculated one from the Alexandria database"}, "values": {"refractive_index_at_long_wavelengths": 2.2, "electronic_permittivity": 4.83, "refractive_index_at_589_nm": 2.28, "refractive_index_at_589_nm_by_polarisation": {"along a": 2.27, "along b": 2.28, "along c": 2.27}, "birefringence_at_long_wavelengths": 0.012, "birefringence_at_589_nm": 0.01, "abbe_number": 21, "onset_of_direct_absorption_at_1_per_μm_eV": 4.2, "onset_above_band_gap_eV": 0.24, "onset_of_direct_absorption_at_10_per_μm_eV": 4.43, "direct_absorption_at_589_nm_per_μm": 0, "efficiency_of_an_ideal_solar_cell_0.5_μm_thick_by_direct_absorption_percent": 0.0}, "ground_state": {"method": "r²SCAN", "program": "dft", "energy_above_hull_meV_per_atom": 30, "magnetic_order": "none"}, "notes_on_the_results": {"notes": ["Every transition is moved up by 1.18 eV, which makes the least direct gap 3.97 eV, as in HSE06. That is also its band gap, to within 0.02 eV.", "The transition across r²SCAN's least direct gap, at Γ, is weak: its Kane energy 2|p|²/m is 0.01 eV, as a mean over polarisations (0.00 along a, 0.04 along b and 0.00 along c). The first transition at that point whose mean Kane energy is 1 eV or more lies 0.44 eV higher.", "Some polarisation reaches 1 per μm at 4.18 eV, and at 4.40 eV all of them do, a spread of 0.22 eV. By axis, it is first reached at 4.18 eV along a, 4.40 eV along b and 4.20 eV along c.", "Up to 11 eV, the mean ε₂, smoothed, has peaks of 7.5 at 5.6 eV and 7.3 at 8.9 eV."]}, "run_times": {"this_property": ["HSE06 single point with band energies (12 atoms, 90 k-points, bands at 4 k-points): 57 s on 16 vCPUs (AMD EPYC).", "r²SCAN single point with independent-particle optics, 2 runs (12 atoms, 144 k-points): 31 s (1 k-point for the optics, 34 empty bands) and 7.6 min (47 empty bands) on 4 vCPUs (Intel Xeon).", "Together these used 48 vCPU-minutes."]}}